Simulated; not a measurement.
{"material": "amorphous Hf₆₉La₂₂Sc₉ oxide", "family": "amorphous high-κ oxides", "design": {"base": "Hf", "second": "La", "second_percent": 22, "third": "Sc", "third_percent": 9, "fourth": null, "fourth_percent": 0, "nitrogen": 0}, "nominal_atomic_percent": {"Hf": 24.25, "La": 7.73, "O": 64.85, "Sc": 3.16}, "method": "One cell of this glass, which learned potentials quenched from the melt and DFT then relaxed. One cell's values scatter about the glass's. Springs kept the hot anions from pairing. So fast a quench leaves more disorder than a real glass has, and the composition may really crystallise or unmix. VASP then calculated the cells in r²SCAN+rVV10 at one k-point, without spin. A cell counts as relaxed if no force is over 0.15 eV/Å. A learned potential proposes how the ions follow a strain or a field, and directions in which it slides are pinned. That can leave one cell's modulus a fifth too high. The moduli are Voigt's averages, an upper bound. Neighbours are counted within 1.32 times the cation's usual distance to its three nearest anions, and their means are over the cations. The mean bond length averages each kind of bond's median. The formation energy is from the elements' crystals and molecules, whose runs had their own cutoff and k-meshes, with no correction. The electrons' responses are plain r²SCAN's. The spectrum is of independent electrons on a finer mesh, with the empty bands raised by HSE06's shift. Tauc's line is fitted where α is 30,000 to 200,000 per cm, and no gap is given where it ends well below the cells' lowest transitions. The index is at 633 nm, from ε∞ in a finite field, with that spectrum's dispersion.", "check_against_measurements": {"summary": "Against measurements on dense films and bulk glasses of oxides and oxynitrides, this method's mean error, and its root-mean-square error in a change, were: density 1% low and 5% (45 cases); Young's modulus 18% low and 21% (29 cases); index 1% high and 3% (34 cases); dielectric constant κ 3% low and 37% (76 cases); Tauc gap 13% low and 23% (31 cases, and 1 with no value). Over amorphous materials of all sorts, they were 1% high and 2% for 50 bond lengths, and 1% high and 13% for 53 coordination numbers. No formation energy or thermal conductivity was compared.", "properties": {"density": {"bar": "met", "least_change_taken_as_resolved": "12%"}, "Young's modulus": {"bar": "missed, with an error in a change of 21% (23% among films), against a bar of 11% and 64% for predicting no change", "least_change_taken_as_resolved": "26%"}, "refractive index": {"bar": "missed, with an error in a change of 4.1% among films, against a bar of 3.5% and 19% for predicting no change", "least_change_taken_as_resolved": "7%"}, "dielectric constant κ": {"bar": "missed, with an error in a change of 37% (45% among films), against a bar of 15% and 90% for predicting no change", "least_change_taken_as_resolved": "57%"}, "Tauc gap": {"bar": "missed, with an error in a change of 23%, against a bar of 9% and 39% for predicting no change", "least_change_taken_as_resolved": "26%"}, "mean bond length": {"bar": "missed, with an error in a change of 2.7% among films, against a bar of 2% and 22% for predicting no change", "least_change_taken_as_resolved": "4%"}, "mean coordination number": {"bar": "missed, with an error in a change of 13% (15% among films), against a bar of 10% and 69% for predicting no change", "least_change_taken_as_resolved": "17%"}}}, "atoms_in_the_cell": {"Hf": 24, "La": 7, "O": 63, "Sc": 3}, "density_g_per_cm3": 8.169, "youngs_modulus_gpa": 120.98, "mean_coordination": 6.265, "mean_bond_length_angstrom": 2.181, "formation_energy_ev_per_atom": -3.742, "bulk_modulus_gpa": 115.821, "shear_modulus_gpa": 45.622, "failures": [], "structure_from_the_learned_potential": {"cubic_cell_side_angstrom": 10.922, "positions_angstrom": {"Hf": [[2.3, 1.916, 7.292], [1.202, 7.572, 6.795], [6.205, 6.589, 0.142], [5.88, 1.92, 8.08], [8.859, 9.31, 1.193], [9.381, 7.989, 9.114], [6.207, 6.743, 5.902], [7.743, 4.715, 8.412], [0.368, 7.825, 3.478], [9.36, 1.756, 7.8], [8.094, 3.589, 5.069], [6.851, 3.905, 2.043], [6.28, 8.469, 3.212], [1.622, 10.179, 1.801], [6.508, 9.348, 8.804], [2.575, 1.601, 10.46], [9.529, 5.548, 2.166], [4.527, 9.304, 0.616], [0.663, 4.803, 5.006], [6.674, 0.534, 3.564], [3.276, 6.82, 3.239], [4.274, 4.124, 10.246], [6.817, 1.248, 0.044], [3.985, 1.321, 2.393]], "La": [[0.359, 1.491, 4.628], [4.275, 3.802, 5.152], [9.986, 2.217, 0.371], [1.234, 7.008, 10.83], [8.762, 9.461, 5.539], [0.726, 4.512, 8.792], [4.129, 10.215, 5.922]], "O": [[10.749, 9.794, 2.577], [0.381, 2.385, 7.634], [4.684, 7.504, 1.748], [0.09, 8.758, 8.084], [5.16, 10.187, 2.453], [9.808, 7.56, 1.956], [6.035, 3.866, 8.801], [0.834, 3.502, 3.35], [2.109, 6.625, 8.495], [7.492, 7.51, 4.513], [7.514, 2.699, 6.916], [9.674, 0.546, 6.246], [2.525, 8.904, 0.369], [6.248, 9.977, 4.881], [10.887, 8.509, 5.308], [2.055, 0.544, 5.88], [7.649, 5.71, 1.424], [4.646, 5.669, 6.583], [10.024, 3.501, 5.501], [5.863, 10.459, 10.549], [2.146, 0.782, 3.014], [4.97, 1.994, 10.031], [3.412, 2.815, 1.178], [0.279, 5.738, 6.778], [1.508, 6.443, 2.2], [10.297, 6.313, 9.488], [4.326, 2.038, 6.818], [6.357, 4.24, 4.077], [8.44, 0.396, 0.937], [4.839, 1.376, 4.218], [5.713, 8.051, 7.286], [8.686, 3.886, 3.016], [2.898, 3.133, 8.957], [8.162, 8.734, 7.635], [10.737, 4.751, 0.901], [0.951, 0.407, 0.275], [1.856, 6.63, 4.853], [10.053, 0.692, 9.307], [7.96, 1.705, 4.382], [2.246, 8.73, 3.175], [2.265, 0.46, 8.805], [4.813, 5.896, 9.613], [5.171, 8.212, 9.905], [10.297, 6.026, 3.976], [9.307, 3.588, 8.911], [7.944, 9.848, 3.072], [10.488, 8.952, 10.663], [2.039, 3.473, 5.876], [5.657, 10.8, 7.718], [1.136, 2.898, 10.85], [4.872, 7.471, 4.426], [5.431, 4.781, 0.881], [2.602, 5.102, 10.894], [7.015, 8.226, 1.32], [7.629, 5.336, 6.491], [3.488, 0.193, 0.799], [8.048, 9.068, 10.178], [3.406, 4.849, 3.218], [2.998, 8.453, 6.871], [7.755, 3.052, 0.433], [6.036, 1.858, 1.966], [7.562, 1.233, 9.084], [7.563, 6.408, 9.501]], "Sc": [[0.551, 10.329, 9.414], [1.818, 4.237, 1.683], [4.052, 7.01, 8.104]]}}, "structure_relaxed_by_dft": {"cubic_cell_side_angstrom": 10.916, "positions_angstrom": {"Hf": [[2.32, 1.905, 7.298], [1.196, 7.55, 6.783], [6.17, 6.589, 0.17], [5.928, 1.943, 8.072], [8.842, 9.314, 1.197], [9.373, 8.014, 9.11], [6.2, 6.728, 5.904], [7.788, 4.759, 8.454], [0.363, 7.813, 3.464], [9.37, 1.759, 7.792], [8.104, 3.618, 5.073], [6.829, 3.914, 2.063], [6.265, 8.459, 3.218], [1.608, 10.173, 1.79], [6.5, 9.337, 8.82], [2.575, 1.599, 10.462], [9.507, 5.552, 2.14], [4.515, 9.303, 0.615], [0.686, 4.782, 4.968], [6.685, 0.539, 3.539], [3.272, 6.796, 3.234], [4.288, 4.117, 10.248], [6.802, 1.262, 0.046], [3.975, 1.307, 2.409]], "La": [[0.381, 1.475, 4.643], [4.289, 3.785, 5.163], [9.957, 2.245, 0.347], [1.226, 7.007, 10.801], [8.749, 9.457, 5.537], [0.733, 4.491, 8.801], [4.163, 10.202, 5.972]], "O": [[10.735, 9.789, 2.59], [0.399, 2.377, 7.62], [4.679, 7.497, 1.744], [0.108, 8.747, 8.09], [5.152, 10.193, 2.452], [9.788, 7.561, 1.949], [6.092, 3.881, 8.832], [0.798, 3.465, 3.301], [2.096, 6.617, 8.497], [7.479, 7.487, 4.505], [7.535, 2.695, 6.908], [9.661, 0.547, 6.228], [2.501, 8.918, 0.311], [6.251, 9.96, 4.862], [10.858, 8.472, 5.303], [2.081, 0.515, 5.904], [7.611, 5.725, 1.445], [4.644, 5.649, 6.591], [10.033, 3.506, 5.486], [5.848, 10.459, 10.549], [2.137, 0.758, 3.022], [4.989, 2.003, 10.015], [3.404, 2.8, 1.168], [0.326, 5.698, 6.744], [1.507, 6.411, 2.174], [10.238, 6.297, 9.424], [4.344, 2.054, 6.844], [6.359, 4.304, 4.106], [8.413, 0.419, 0.991], [4.845, 1.375, 4.224], [5.703, 8.047, 7.287], [8.672, 3.897, 3.009], [2.897, 3.127, 8.962], [8.152, 8.722, 7.631], [10.711, 4.767, 0.85], [0.948, 0.422, 0.279], [1.846, 6.642, 4.822], [10.075, 0.68, 9.286], [7.933, 1.736, 4.376], [2.245, 8.692, 3.107], [2.281, 0.451, 8.806], [4.817, 5.888, 9.608], [5.146, 8.21, 9.904], [10.313, 6.001, 3.938], [9.318, 3.566, 8.93], [7.939, 9.828, 3.077], [10.479, 8.946, 10.669], [2.038, 3.416, 5.826], [5.681, 10.809, 7.734], [1.13, 2.902, 10.834], [4.857, 7.458, 4.425], [5.401, 4.78, 0.91], [2.598, 5.1, 10.869], [6.997, 8.247, 1.307], [7.643, 5.347, 6.523], [3.482, 0.191, 0.804], [8.049, 9.117, 10.174], [3.369, 4.818, 3.242], [2.994, 8.422, 6.855], [7.723, 3.078, 0.432], [6.02, 1.871, 1.968], [7.586, 1.233, 9.096], [7.535, 6.45, 9.522]], "Sc": [[0.578, 10.309, 9.417], [1.795, 4.228, 1.652], [4.045, 7.0, 8.111]]}}, "run_times": ["melt and quench on the learned potential PET-MAD-S 1.6 (with VASP's single points, to correct its pressure), 6 runs (97 to 102 atoms): 8,238 to 12,761 s each on 4 vCPUs (AMD EPYC).", "r²SCAN+rVV10 relaxation in VASP, 6 runs (97 to 102 atoms): 386 to 6,298 s each on 16 vCPUs (AMD EPYC, Intel Xeon).", "r²SCAN response to a field in VASP, 4 runs (97 to 102 atoms): 2,990 to 4,053 s each on 16 vCPUs (AMD EPYC).", "r²SCAN+rVV10 force constants in VASP, 4 runs (97 to 102 atoms): 875 to 2,659 s each on 16 vCPUs (AMD EPYC).", "r²SCAN+rVV10 elastic constants in VASP, 6 runs (97 to 102 atoms): 1,626 to 3,434 s each on 16 vCPUs (AMD EPYC).", "HSE06 levels in VASP, 4 runs (97 to 102 atoms): 336 to 433 s each on 16 vCPUs (AMD EPYC, Intel Xeon).", "r²SCAN optical spectrum in VASP, 4 runs (97 to 102 atoms): 1,298 to 1,555 s each on 16 vCPUs (AMD EPYC)."]}